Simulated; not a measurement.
{"formula": "BaAgZn2Ga", "space_group": "Imm2", "property": "relaxed structure and formation energy", "method": {"name": "r²SCAN", "program": "dft", "known_error": "On alloys and other crystals with few anions or none in our tests, it missed measured formation enthalpies by 0.05 eV per atom and volumes by 1.5% on average. Its competing phases and elements may have used any of our builds. Put on one zero, their energies agreed within 0.13 meV per atom in nine of ten, but about one magnetic run in fifty ended in another state."}, "notes": ["A learned potential took the relaxation's first steps, and DFT finished it. No distortion of lower symmetry was looked for, except any that an order of spins or orbitals brings, so the crystal may be unstable against one.", "The hull is built from a list of measured and predicted phases of these elements, in the same method. Most of those were relaxed by a learned potential and then loosely by DFT, which in a few left the potential's cell as it was.", "In our tests the cohesive energies of 22 transition metals missed by 0.4 eV per atom on average, and a compound carries its elements' errors in proportion.", "The states at the Fermi level are averaged over about 0.1 eV.", "A label such as Zn1 counts that element's sites, in the structure's order.", "The formation energy is relative to bcc Ba, fcc Ag, hcp Zn and α-Ga.", "Our list of phases has no other structure of this formula, so none was compared."], "values": {"formation_energy_eV_per_atom": -0.277, "energy_above_hull_meV_per_atom": 57, "cohesive_energy_eV_per_atom": 2.41, "band_gap_eV": 0.0, "states_at_fermi_level_per_eV_per_atom": 0.39, "unenhanced_sommerfeld_coefficient_mJ_per_K2_per_mol_of_atoms": 0.91, "density_g_per_cm3": 6.55, "volume_Å3_per_atom": 22.61, "magnetic_order": "none", "dimensions_of_bonding": 3, "is_polar": true, "nearest_neighbours_Å": {"Zn–Ga": 2.61, "Ag–Ga": 2.66, "Ba–Ag": 3.43}, "neighbours": {"Ba": "4 Ag (2 at 3.43 and 2 at 3.50 Å), 9 Zn at 3.45 to 3.78 Å and 5 Ga (4 at 3.58 and 1 at 3.77 Å)", "Ag": "2 Ga at 2.66 Å, 2 Zn at 2.67 Å and 4 Ba (2 at 3.43 and 2 at 3.50 Å) [4 more Zn at 3.34 Å]", "Zn1": "1 Ga at 2.61 Å, 2 Ag at 2.67 Å, 2 Zn at 2.70 Å and 4 Ba at 3.58 Å", "Zn2": "2 Ga at 2.63 Å, 2 Zn at 2.70 Å, 4 Ag at 3.34 Å and 4 Ba (2 at 3.45 and 2 at 3.48 Å)", "Ga": "3 Zn (1 at 2.61 and 2 at 2.63 Å), 2 Ag at 2.66 Å and 5 Ba (4 at 3.58 and 1 at 3.77 Å)"}, "lowest_mixture_of_other_formulas": [{"formula": "BaZn13", "space_group": "Fm-3c", "share_of_atoms": 0.329, "formation_energy_eV_per_atom": -0.216, "structure_is_from": "the Materials Project"}, {"formula": "BaGa2", "space_group": "P6/mmm", "share_of_atoms": 0.3, "formation_energy_eV_per_atom": -0.577, "structure_is_from": "the Materials Project"}, {"formula": "BaAg3Zn2", "space_group": "Cmcm", "share_of_atoms": 0.282, "formation_energy_eV_per_atom": -0.225, "structure_is_from": "OQMD"}, {"formula": "BaAg2", "space_group": "P6/mmm", "share_of_atoms": 0.088, "formation_energy_eV_per_atom": -0.291, "structure_is_from": "the Materials Project"}], "energy_above_that_mixture_meV_per_atom": 57}, "structure": {"cell": {"a": 4.684, "b": 4.753, "c": 10.156}, "sites": [["Ba", "2a", 0, 0, 0], ["Ag", "2b", 0, 0.5, 0.2537], ["Zn", "2a", 0, 0, 0.6275], ["Zn", "2b", 0, 0.5, 0.7531], ["Ga", "2a", 0, 0, 0.3709]], "relaxed_in": "r²SCAN", "before_relaxation": {"source": "a calculated one from the Alexandria database", "space_group": "Imm2", "cell": {"a": 4.747, "b": 4.795, "c": 10.278}, "sites": [["Ba", "2a", 0, 0, 0], ["Ag", "2b", 0, 0.5, 0.2534], ["Zn", "2a", 0, 0, 0.6261], ["Zn", "2b", 0, 0.5, 0.7527], ["Ga", "2a", 0, 0, 0.3717]]}}, "notes_on_the_results": {"notes": ["The BaAg₂ in the mixture lies 7 meV per atom below a measured form, which is in space group Imma (COD 2009180).", "No lower state came from starting with parallel spins."]}, "run_times": {"relaxation_and_ground_state": ["The learned potential PET-MAD, first guess at the structure, which DFT may not use (5 atoms): 10 s on 4 vCPUs (Intel Xeon).", "r²SCAN single point, 5 runs (5 atoms): from 9 s (75 k-points, spin-polarised) to 28 s (288 k-points, spin-polarised, light settings) on 4 vCPUs (Intel Xeon), summing to 97 s.", "r²SCAN relaxation (5 atoms, 320 k-points, 6 steps): 36 s on 4 vCPUs (Intel Xeon).", "r²SCAN relaxation (5 atoms, 864 k-points, 6 steps): 21 s on 16 vCPUs (Intel Xeon).", "r²SCAN single point with band energies (5 atoms, 432 k-points, bands at 326 k-points): 74 s on 4 vCPUs (Intel Xeon).", "Together these used 20 vCPU-minutes."]}}